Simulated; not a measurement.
{"formula": "MgTi4InN2", "space_group": "P-6m2", "property": "relaxed structure and formation energy", "method": {"name": "r²SCAN", "program": "dft", "known_error": "On compounds other than oxides and halides in our tests, it missed measured formation enthalpies by 0.06 eV per atom and volumes by 1.6% on average. Its competing phases and elements may have used any of our builds. Put on one zero, their energies agreed within 0.13 meV per atom in nine of ten, but about one magnetic run in fifty ended in another state."}, "notes": ["A learned potential took the relaxation's first steps, and DFT finished it. No distortion of lower symmetry was looked for, except any that an order of spins or orbitals brings, so the crystal may be unstable against one.", "The hull is built from a list of measured and predicted phases of these elements, in the same method. Most of those were relaxed by a learned potential and then loosely by DFT, which in a few left the potential's cell as it was.", "In our tests the cohesive energies of 22 transition metals missed by 0.4 eV per atom on average, and a compound carries its elements' errors in proportion.", "The states at the Fermi level are averaged over about 0.1 eV.", "A label such as Ti1 counts that element's sites, in the structure's order.", "Our list of phases has no other structure of this formula, so none was compared."], "values": {"formation_energy_eV_per_atom": -1.117, "energy_above_hull_meV_per_atom": 35, "cohesive_energy_eV_per_atom": 5.17, "band_gap_eV": 0.0, "states_at_fermi_level_per_eV_per_atom": 0.54, "unenhanced_sommerfeld_coefficient_mJ_per_K2_per_mol_of_atoms": 1.27, "density_g_per_cm3": 5.13, "volume_Å3_per_atom": 14.51, "magnetic_order": "none", "dimensions_of_bonding": 3, "is_polar": false, "nearest_neighbours_Å": {"Ti–N": 2.08, "Ti–In": 2.98, "Mg–Mg": 3.07}, "neighbours": {"Mg": "6 Mg at 3.07 Å and 6 Ti at 3.08 Å [anticuboctahedron]", "Ti1": "3 N at 2.09 Å, 9 Ti (3 at 2.81 and 6 at 3.07 Å) and 3 In at 2.98 Å", "Ti2": "3 N at 2.08 Å, 9 Ti (3 at 2.81 and 6 at 3.07 Å) and 3 Mg at 3.08 Å", "In": "6 Ti at 2.98 Å and 6 In at 3.07 Å [anticuboctahedron]", "N": "6 Ti (3 at 2.08 and 3 at 2.09 Å) [NTi₆ octahedron, angles 85 to 95°]"}, "lowest_mixture_of_other_formulas": [{"formula": "Ti2InN", "space_group": "P6_3/mmc", "share_of_atoms": 0.5, "formation_energy_eV_per_atom": -1.21, "structure_is_from": "the Materials Project"}, {"formula": "Ti2N", "space_group": "P4_2/mnm", "share_of_atoms": 0.375, "formation_energy_eV_per_atom": -1.458, "structure_is_from": "the Materials Project"}, {"formula": "Mg", "share_of_atoms": 0.125}], "energy_above_that_mixture_meV_per_atom": 35}, "structure": {"cell": {"a": 3.075, "c": 14.18}, "sites": [["Mg", "1a", 0, 0, 0], ["Ti", "2g", 0, 0, 0.3312], ["Ti", "2h", "1/3", "2/3", 0.1777], ["In", "1d", "1/3", "2/3", 0.5], ["N", "2i", "2/3", "1/3", 0.2538]], "relaxed_in": "r²SCAN", "before_relaxation": {"source": "a calculated one from the Open Quantum Materials Database", "space_group": "P-6m2", "cell": {"a": 3.086, "c": 14.127}, "sites": [["Mg", "1a", 0, 0, 0], ["Ti", "2g", 0, 0, 0.3308], ["Ti", "2h", "1/3", "2/3", 0.176], ["In", "1d", "1/3", "2/3", 0.5], ["N", "2i", "2/3", "1/3", 0.2528]]}}, "notes_on_the_results": {"notes": ["Through its 3 N, each Ti shares edges with 3 Ti, and corners with 9 Ti (Ti–N–Ti 95 to 180°). That count leaves out Mg and In.", "The formation energy is relative to hcp Mg, ω-Ti (lower in r²SCAN than its usual form), tetragonal In and N₂ molecules.", "No lower state came from starting with parallel or opposed spins."]}, "run_times": {"relaxation_and_ground_state": ["The learned potential PET-MAD, first guess at the structure, which DFT may not use (8 atoms): 10 s on 4 vCPUs (AMD EPYC).", "r²SCAN single point, 10 runs (8 atoms): from 6 s (432 k-points, light settings) to 27 s (432 k-points, spin-polarised, light settings) on 4 vCPUs, summing to 2.6 min.", "r²SCAN single point, 2 runs (16 atoms, spin-polarised, light settings): 16 s (216 k-points) and 20 s (288 k-points) on 16 vCPUs (Intel Xeon).", "r²SCAN relaxation (8 atoms, 432 k-points, 6 steps): 29 s on 4 vCPUs (Intel Xeon).", "r²SCAN single point with band energies (8 atoms, 507 k-points, bands at 164 k-points): 48 s on 4 vCPUs (Intel Xeon).", "Together these used 26 vCPU-minutes."]}}